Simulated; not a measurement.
{"material": "amorphous SiO₂/largely crystalline HfO₂ with an oxide layer of 50% Ho and 50% Tl", "family": "dipole layers between amorphous silica and largely crystalline hafnia", "design": {"dopant": "Ho", "codopant": "Tl", "share": 50}, "added_cations_1e14_per_cm2": {"Ho": 3.63, "Tl": 3.63}, "method": "Learned potentials made this structure. NEP89 quenched the two films, and PET-MAD relaxed them, and then, with every mass set to 25 u, melted the middle of the stack at 5000 K, held it at 3200 K for 4.5 ps, cooled it to 1400 K in 9 ps and then to 100 K, and relaxed it. r²SCAN in our DFT code at 500 eV (PAW, Γ point, dipole correction) then relaxed it for up to 12 steps, towards 0.12 eV/Å. Atoms tagged 0 stayed where the potentials put them, and those tagged 2 moved as one body. The undoped stacks' and crystalline oxides' values were calculated beforehand in our DFT code, with the same PAW files. A threshold shift is the vacuum step of a blank, which is the same stack with a layer of HfO₂, less this stack's. The learned potential is poor for open 4f shells, so it melted Y in place of Ho, and only the DFT relaxation tells the two apart. There Ho is trivalent, with its 4f electrons held in the core, so their levels are left out of the gap.", "check_against_measurements": "This method missed its check: for six elements, differences between mean shifts were 0.32 V off, where 0.25 was allowed and predicting no change gives 0.44. That supports a large change's direction, and not its size. The other quantities are unchecked. No measured shift was compared for Ho. No measured shift was compared for Tl.", "limits": "There is no silicon channel, gate metal or fixed charge, and the layer was put at the interface by hand. The potentials have no explicit long-range electrostatics. PET-MAD's energies favour large dipoles more than r²SCAN's do, so it probably exaggerates differences between layers. The slab's free faces can set its gap. The melt's height is fixed by an assumed volume for each oxide, which the added thickness mostly repeats.", "note": "This is one small glass. Its step scatters from glass to glass by 0.6 to 1.2 V, depending on the layer, so only the mean of many is a prediction. A state's shares are as our DFT code divides it among the atoms, and another division would give other shares.", "caution": "Some of these results are doubtful; see the notes after them.", "zero_of_the_shifts": "The blank only adds HfO₂ to HfO₂, which should shift nothing, yet its vacuum step lies 0.26 ± 0.05 V from that of the stack with no layer, for an unknown cause. So the zero of these shifts is unsure by about that much, and those from the blank were mostly more negative than the measured ones.", "threshold_shift_of_all_cells_V": {"mean": -0.807, "standard_error": 0.076, "cells": 126, "mean_from_the_stack_with_no_layer": -0.536}, "r2SCAN": {"vacuum_step_hafnia_less_silica_eV": -1.4, "slab_gap_eV": 3.839, "highest_filled_state_shares": {"Si": 0.03, "O": 0.72, "Hf": 0.0, "Ho": 0.0, "Tl": 0.24}, "lowest_empty_state_shares": {"Si": 0.0, "O": 0.4, "Hf": 0.6, "Ho": 0.0, "Tl": 0.0}, "threshold_shift_V": -0.206, "largest_force_left_eV_per_angstrom": 0.041, "dopants": {"Ho": {"effective_coordination_number": 4.85, "oxygen_bond_angstrom": 2.215, "share_of_its_oxygens_on_Si": 0.33, "share_of_its_oxygens_on_Hf": 0.67}, "Tl": {"effective_coordination_number": 3.31, "oxygen_bond_angstrom": 2.601, "share_of_its_oxygens_on_Si": 0.44, "share_of_its_oxygens_on_Hf": 0.62}}, "Si_O_Si_bridges": 43, "oxygens_on_one_Si": 10, "O_O_bonds": 0}, "structure_from_the_learned_potentials": {"cell_angstrom": [10.5, 10.5, 30.0], "elements": "Si Si O O Si O O Si O Si Si Si O O O O Si Si O O O O Si O O O O O Si O Si O O O O O Si O Si O Si O O O O O O O O O Si O Si Si Si Si O Si O O O O O Si Si O O O O O O Si O Hf O Hf O O O O O O O O O Hf O Hf Hf O O O O O O Hf Hf O Hf Hf O O O O O O Hf Hf O Hf Hf Hf O O Hf O Hf O O Hf O Hf O O Hf Hf O Hf O O O O O O Hf O O O O Hf O Hf O O Ho O Tl O O Tl O Ho O Ho Tl Ho O Tl O O", "tags": "0110000100011010001011010101101001010110101110000001011100011110110101012221211111212112122112121111211222211121222122222222121122211122112211111111111111111111", "positions_angstrom": [[4.136, 7.156, 6.695], [2.492, 9.749, 13.027], [6.95, 4.602, 13.117], [8.192, 3.64, 9.014], [0.783, 10.255, 6.347], [3.46, 0.611, 9.379], [5.888, 6.121, 8.914], [4.2, 6.199, 11.961], [10.328, 5.417, 8.292], [1.398, 2.364, 6.841], [1.23, 7.497, 6.266], [6.877, 6.194, 13.249], [1.683, 8.197, 16.665], [1.045, 3.868, 6.417], [2.83, 2.764, 10.671], [9.166, 0.664, 9.212], [3.33, 0.616, 7.772], [4.938, 7.411, 9.311], [5.28, 6.54, 13.123], [4.761, 0.127, 7.233], [5.474, 3.549, 17.311], [6.505, 1.926, 13.55], [5.347, 4.935, 7.892], [3.115, 0.492, 12.091], [4.253, 4.158, 8.801], [7.48, 6.666, 14.643], [7.31, 9.97, 7.448], [1.395, 6.614, 10.222], [9.16, 6.623, 11.361], [4.71, 5.647, 6.576], [8.803, 3.6, 10.498], [0.608, 2.029, 8.222], [0.932, 1.259, 5.712], [1.096, 0.678, 10.454], [3.703, 7.352, 8.254], [4.392, 4.725, 11.381], [5.804, 9.42, 7.516], [5.458, 2.457, 10.402], [7.487, 3.086, 13.087], [8.168, 1.87, 7.067], [0.007, 1.504, 9.609], [9.794, 10.191, 6.944], [8.896, 3.03, 13.924], [6.861, 9.596, 14.694], [1.929, 8.696, 11.9], [0.265, 6.257, 5.823], [1.03, 7.616, 7.896], [5.348, 8.243, 6.448], [2.071, 10.156, 7.366], [5.714, 8.797, 9.02], [7.937, 3.423, 7.44], [10.191, 2.788, 10.502], [8.584, 0.428, 7.69], [2.644, 1.153, 10.678], [4.289, 3.488, 10.304], [1.477, 7.163, 11.755], [6.418, 3.913, 7.263], [10.377, 4.962, 6.73], [2.784, 7.264, 5.838], [4.429, 7.342, 10.822], [10.446, 6.975, 12.329], [9.145, 5.047, 11.081], [9.336, 8.374, 16.464], [0.256, 6.779, 9.061], [6.605, 2.395, 17.193], [7.745, 6.977, 12.062], [2.973, 2.084, 7.142], [9.457, 7.344, 9.899], [0.846, 8.879, 5.496], [2.662, 6.328, 12.522], [8.918, 4.305, 6.485], [9.144, 2.533, 15.461], [3.512, 0.417, 24.44], [10.132, 7.415, 22.976], [5.998, 2.165, 22.676], [8.824, 5.505, 20.312], [5.996, 5.664, 22.684], [4.797, 7.626, 20.813], [9.421, 0.955, 15.446], [4.571, 5.792, 18.76], [2.267, 3.736, 17.155], [7.132, 8.974, 19.077], [0.747, 9.163, 22.684], [7.166, 6.024, 19.161], [0.745, 5.666, 22.69], [8.695, 9.365, 20.326], [9.686, 2.193, 18.753], [2.219, 2.166, 24.068], [5.883, 0.274, 19.077], [8.761, 3.914, 24.445], [8.722, 2.17, 22.481], [7.396, 0.496, 20.481], [9.884, 0.54, 20.88], [3.474, 2.172, 22.484], [6.935, 2.285, 18.828], [10.132, 3.915, 22.973], [3.341, 2.011, 20.408], [10.299, 3.418, 16.154], [0.632, 0.769, 19.198], [8.454, 2.285, 20.387], [5.997, 9.164, 22.681], [3.838, 2.312, 15.104], [1.654, 2.625, 19.524], [3.473, 9.163, 22.488], [3.51, 3.914, 24.443], [8.719, 5.664, 22.488], [2.218, 5.664, 24.073], [3.317, 9.029, 20.382], [10.055, 9.566, 18.804], [5.685, 7.432, 18.915], [2.218, 9.163, 24.072], [3.231, 1.939, 16.91], [8.761, 0.418, 24.435], [8.759, 7.415, 24.446], [7.467, 9.163, 24.069], [9.483, 7.44, 20.634], [10.135, 0.415, 22.968], [6.32, 3.914, 24.494], [3.469, 5.664, 22.486], [7.469, 2.166, 24.065], [3.509, 7.414, 24.441], [4.885, 0.416, 22.97], [6.322, 0.417, 24.494], [1.069, 3.913, 24.5], [0.506, 3.666, 17.997], [7.467, 5.664, 24.071], [2.173, 0.243, 20.37], [5.802, 4.306, 19.197], [1.072, 0.416, 24.494], [1.069, 7.417, 24.504], [6.319, 7.415, 24.497], [4.249, 1.616, 18.678], [4.716, 0.38, 20.828], [1.925, 7.9, 19.674], [4.881, 3.914, 22.969], [8.721, 9.161, 22.486], [9.9, 3.878, 20.877], [10.129, 5.419, 18.613], [0.747, 2.167, 22.681], [4.882, 7.413, 22.97], [7.784, 2.916, 16.277], [7.456, 8.201, 15.841], [7.39, 4.009, 20.56], [4.605, 3.651, 20.693], [3.716, 8.493, 16.12], [1.256, 10.159, 13.962], [8.873, 10.48, 13.108], [1.366, 0.999, 17.315], [3.758, 9.256, 13.928], [2.104, 3.834, 14.268], [5.77, 7.73, 16.871], [0.305, 7.561, 18.181], [4.488, 9.205, 18.713], [5.172, 0.583, 14.645], [2.46, 5.482, 20.192], [0.424, 9.959, 15.918], [7.883, 2.784, 11.532], [6.211, 0.482, 11.097], [3.701, 0.014, 16.313], [6.158, 0.86, 16.939]]}, "structure_after_r2SCAN": {"cell_angstrom": [10.5, 10.5, 30.0], "elements": "Si Si O O Si O O Si O Si Si Si O O O O Si Si O O O O Si O O O O O Si O Si O O O O O Si O Si O Si O O O O O O O O O Si O Si Si Si Si O Si O O O O O Si Si O O O O O O Si O Hf O Hf O O O O O O O O O Hf O Hf Hf O O O O O O Hf Hf O Hf Hf O O O O O O Hf Hf O Hf Hf Hf O O Hf O Hf O O Hf O Hf O O Hf Hf O Hf O O O O O O Hf O O O O Hf O Hf O O Ho O Tl O O Tl O Ho O Ho Tl Ho O Tl O O", "tags": "0110000100011010001011010101101001010110101110000001011100011110110101012221211111212112122112121111211222211121222122222222121122211122112211111111111111111111", "positions_angstrom": [[4.136, 7.156, 6.695], [2.454, 9.836, 13.062], [6.91, 4.666, 13.133], [8.192, 3.64, 9.014], [0.783, 10.255, 6.347], [3.46, 0.611, 9.379], [5.888, 6.121, 8.914], [4.166, 6.225, 11.96], [10.328, 5.417, 8.292], [1.398, 2.364, 6.841], [1.23, 7.497, 6.266], [6.844, 6.261, 13.238], [1.596, 8.468, 16.693], [1.045, 3.868, 6.417], [2.785, 2.782, 10.637], [9.166, 0.664, 9.212], [3.33, 0.616, 7.772], [4.938, 7.411, 9.311], [5.249, 6.591, 13.104], [4.761, 0.127, 7.233], [5.415, 3.882, 17.221], [6.491, 1.984, 13.536], [5.347, 4.935, 7.892], [3.107, 0.533, 12.088], [4.253, 4.158, 8.801], [7.434, 6.8, 14.618], [7.31, 9.97, 7.448], [1.388, 6.661, 10.235], [9.144, 6.644, 11.342], [4.71, 5.647, 6.576], [8.809, 3.622, 10.494], [0.608, 2.029, 8.222], [0.932, 1.259, 5.712], [1.092, 0.671, 10.441], [3.703, 7.352, 8.254], [4.342, 4.748, 11.382], [5.804, 9.42, 7.516], [5.398, 2.467, 10.447], [7.454, 3.158, 13.058], [8.168, 1.87, 7.067], [0.003, 1.506, 9.609], [9.794, 10.191, 6.944], [8.882, 3.119, 13.861], [6.782, 9.742, 14.71], [1.907, 8.732, 11.976], [0.265, 6.257, 5.823], [1.03, 7.616, 7.896], [5.348, 8.243, 6.448], [2.071, 10.156, 7.366], [5.714, 8.797, 9.02], [7.937, 3.423, 7.44], [10.18, 2.784, 10.51], [8.584, 0.428, 7.69], [2.632, 1.166, 10.665], [4.247, 3.511, 10.309], [1.45, 7.208, 11.771], [6.418, 3.913, 7.263], [10.377, 4.962, 6.73], [2.784, 7.264, 5.838], [4.398, 7.354, 10.81], [10.415, 7.01, 12.322], [9.173, 5.065, 11.071], [9.263, 8.582, 16.435], [0.256, 6.779, 9.061], [6.515, 2.704, 17.102], [7.718, 6.991, 12.024], [2.973, 2.084, 7.142], [9.446, 7.353, 9.878], [0.846, 8.879, 5.496], [2.627, 6.348, 12.526], [8.918, 4.305, 6.485], [9.075, 2.725, 15.435], [3.408, 0.736, 24.364], [10.027, 7.734, 22.901], [5.894, 2.484, 22.601], [8.744, 5.808, 20.228], [5.891, 5.983, 22.608], [4.705, 7.941, 20.758], [9.326, 1.148, 15.513], [4.485, 6.094, 18.716], [2.177, 3.982, 17.04], [7.045, 9.275, 19.012], [0.642, 9.482, 22.608], [7.086, 6.325, 19.088], [0.64, 5.985, 22.614], [8.613, 9.68, 20.242], [9.616, 2.5, 18.676], [2.114, 2.485, 23.993], [5.795, 0.577, 18.994], [8.656, 4.233, 24.369], [8.617, 2.489, 22.405], [7.308, 0.809, 20.39], [9.794, 0.857, 20.798], [3.37, 2.491, 22.409], [6.864, 2.578, 18.728], [10.027, 4.234, 22.898], [3.254, 2.323, 20.328], [10.216, 3.651, 16.09], [0.55, 1.066, 19.112], [8.376, 2.589, 20.3], [5.892, 9.483, 22.605], [3.788, 2.502, 15.016], [1.576, 2.92, 19.426], [3.368, 9.482, 22.412], [3.405, 4.234, 24.367], [8.614, 5.983, 22.412], [2.113, 5.983, 23.997], [3.225, 9.346, 20.313], [9.968, 9.865, 18.726], [5.606, 7.725, 18.882], [2.113, 9.482, 23.996], [3.145, 2.192, 16.821], [8.656, 0.736, 24.359], [8.654, 7.734, 24.371], [7.362, 9.482, 23.993], [9.388, 7.752, 20.544], [10.03, 0.734, 22.892], [6.215, 4.233, 24.418], [3.365, 5.983, 22.411], [7.364, 2.485, 23.989], [3.405, 7.733, 24.366], [4.78, 0.734, 22.894], [6.217, 0.736, 24.418], [0.965, 4.232, 24.424], [0.432, 3.967, 17.912], [7.362, 5.982, 23.996], [2.085, 0.556, 20.291], [5.722, 4.607, 19.117], [0.967, 0.735, 24.419], [0.964, 7.736, 24.428], [6.214, 7.734, 24.421], [4.171, 1.943, 18.601], [4.632, 0.7, 20.744], [1.818, 8.218, 19.654], [4.776, 4.234, 22.893], [8.616, 9.48, 22.41], [9.81, 4.185, 20.801], [10.035, 5.72, 18.534], [0.642, 2.486, 22.605], [4.777, 7.732, 22.895], [7.701, 3.193, 16.175], [7.388, 8.333, 15.822], [7.31, 4.305, 20.473], [4.52, 3.958, 20.613], [3.626, 8.726, 16.188], [1.218, 10.314, 13.964], [8.711, 10.57, 13.193], [1.29, 1.232, 17.236], [3.706, 9.374, 13.997], [1.935, 3.809, 14.033], [5.684, 7.968, 16.841], [0.199, 7.85, 18.169], [4.394, 9.493, 18.64], [5.093, 0.739, 14.651], [2.376, 5.787, 20.107], [0.347, 10.168, 15.902], [7.836, 2.848, 11.505], [6.201, 0.493, 11.054], [3.624, 0.249, 16.296], [6.04, 1.176, 16.845]]}, "notes_on_the_results": {"known_limit": "Where our DFT code holds a lanthanide's 4f shell in the core, it uses pslibrary's PAW files with an added f projector. That projector was set by agreement with VASP, so a repeat in VASP isn't wholly independent. "}, "run_times": ["melt and quench of 2 cells with the learned potential PET-MAD, 64 runs (160 atoms): 2,707 to 10,926 s each on 4 vCPUs (AMD EPYC, Intel Xeon).", "r²SCAN relaxation in our DFT code, 126 runs (160 atoms): 123 to 1,698 s each on 16 vCPUs (AMD EPYC, Intel Xeon).", "HSE06 single point in our DFT code, 4 runs (160 atoms): 469 to 783 s each on 16 vCPUs (AMD EPYC, Intel Xeon)."]}